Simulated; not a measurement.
{"formula": "Y2Ni2Ir2P3", "space_group": "I-4m2", "property": "Mössbauer parameters", "of": {"nucleus": "193Ir"}, "method": {"name": "r²SCAN", "program": "dft", "known_error": "These runs use's own PAW data, which differ from the ground state's."}, "notes": ["Spin–orbit coupling is left out, which can move the gradients at and beside Ir. In our tests it moved some heavy elements' by next to nothing, and Bi's in Bi₂Se₃ by over half."], "values": {"sites": {"Ir": {"isomer_shift_mm_per_s": -0.51, "quadrupole_splitting_mm_per_s": 0.31, "Vzz_1e21_V_per_m2": 1.98, "asymmetry": 0.26, "Vzz_axis": "at right angles to c"}}}, "structure": {"cell": {"a": 3.956, "c": 18.133}, "sites": [["Y", "4e", 0, 0, 0.1302], ["Ni", "4e", 0, 0, 0.3015], ["Ir", "4f", 0, 0.5, 0.4993], ["P", "2c", 0, 0.5, 0.25], ["P", "4e", 0, 0, 0.4204]], "relaxed_in": "r²SCAN", "starting_structure": "a calculated one, made by putting other elements into a structure from the Materials Project or the Crystallography Open Database and relaxing it with the learned potential PET-OMat"}, "ground_state": {"method": "r²SCAN", "program": "dft", "energy_above_hull_meV_per_atom": 0, "magnetic_order": "none"}, "notes_on_the_results": {"notes": ["The parameters are for atoms at rest. Velocities are for the γ ray of 73 keV. The splitting has the sign of eQVzz, for the ground level's tabulated quadrupole moment Q of +751 mb (Stone, IAEA, INDC(NDS)-0833, 2021).", "By Löwdin's projections in the DFT code, Ir's d orbitals hold 8.04 electrons, and dxy + dx²−y² − (dxz + dyz)/2 − dz² is +0.19, with z along the axis of Vzz. These counts move charge from anions to cations, so they compare only between sites with like neighbours, and to about 0.03 electron. A positive imbalance makes Vzz more positive, but uneven p orbitals, which aren't counted, often outweigh it.", "The isomer shift is against Ir metal, from the density at the nucleus by a straight line that is fitted to the measured shifts of 7 sites. So few sites make the known error itself unsure, and five of them are complex ions, which we calculated in salts of our own choice."]}, "run_times": {"this_property": ["r²SCAN single point with electric field gradients (9 atoms, 2,700 k-points): 2.4 min on 4 vCPUs (Intel Xeon).", "r²SCAN single point with electric field gradients on a coarser k-mesh as a check (9 atoms, 1,600 k-points): 97 s on 4 vCPUs (Intel Xeon).", "r²SCAN single point (9 atoms, 675 k-points): 33 s on 4 vCPUs (AMD EPYC).", "Together these used 18 vCPU-minutes."]}}